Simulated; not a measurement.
{"material": "amorphous Si₀.₈Ti₀.₂O₂ on Ge", "family": "amorphous insulators on silicon, germanium and other cubic channels", "design": {"channel": "Ge", "host": "Si", "guest": "Ti", "share": 0.2, "nitrogen": 0}, "what": "one cell of amorphous Si₀.₈Ti₀.₂O₂", "formula": "Ti8O80Si32", "method": "Quenched from the melt with the learned potential PET-MAD, which also gave the vibrations, and relaxed with its cell in r²SCAN (our DFT code). The gap with vibrations is from one snapshot, so its difference from the gap at rest is noisy. A gap is at Γ. It passes over one filled level for every 20 anions, and up to as many empty ones that are spread over fewer than ten atoms. The optical permittivity is from r²SCAN in VASP.", "check_against_measurements": {"summary": "This method failed its check, against internal photoemission from one group on 12 channels and photoemission from seven groups on silicon. Between channels, a change in the insulator's conduction edge over the channel's valence edge was 0.68 eV off (root mean square), where 0.5 was allowed and predicting no change gives 0.70. A change of insulator was 0.69 eV off for electrons, against 0.64, and 0.87 for holes, against 0.92. Without silica, both were about twice as far off as predicting no change. Against internal photoemission, the conduction edges of insulators other than silica lay 0.5 eV too low on silicon, on average, and 0.5 eV too high on germanium. Barriers for holes were 0.7 eV too high on average, and Al₂O₃'s and HfO₂'s on silicon 0.9 to 2.3 eV too high. Nine of the alloy channels weren't compared, SiGe among them. The channel's gap, which the barrier for electrons subtracts, is unchecked, as are the density, the permittivity and the bonds.", "properties": {}}, "caveats": ["By our own rule, a cell is partly crystallised if its cations' strongest Bragg peak is over half a perfect crystal's. Glassy ones have 0.15 to 0.4 of it, and some lie between.", "The hybrid's gaps of these glasses can miss those of real films by about 2 eV either way. Silica's is 9.9 eV against a measured 8.9 (Afanas'ev and Stesmans, 2000)."], "quench_ps": 13.8, "partly_crystallised": false, "density_g_cm3": 2.312, "optical_permittivity_zz": 2.418, "gap_ev": {"r2scan": 3.974, "hse06": 5.274, "dielectric_dependent_pbe0": 7.744, "dielectric_dependent_pbe0_with_vibrations": 7.873}, "cations": {"Si": {"anions_around": 4.0, "median_bond_angstrom": 1.623}, "Ti": {"anions_around": 5.125, "median_bond_angstrom": 1.863}}, "largest_force_left_ev_angstrom": 0.069, "structure_from_learned_potential": {"lattice_angstrom": [[12.253, 0.0, 0.0], [0.0, 12.253, 0.0], [0.0, 0.0, 12.253]], "sites_fractional": [["O", 0.0189, 0.7411, 0.6037], ["O", 0.3279, 0.8188, 0.0288], ["O", 0.8197, 0.5465, 0.2465], ["O", 0.6712, 0.411, 0.34], ["O", 0.4465, 0.5213, 0.7195], ["Si", 0.8471, 0.8075, 0.3437], ["Si", 0.1566, 0.5193, 0.5456], ["O", 0.9034, 0.6506, 0.0651], ["O", 0.3181, 0.7485, 0.4214], ["O", 0.0116, 0.4319, 0.8328], ["O", 0.9444, 0.7421, 0.4034], ["O", 0.7394, 0.0902, 0.4234], ["Si", 0.6381, 0.7174, 0.4656], ["O", 0.3445, 0.6915, 0.8483], ["Si", 0.0377, 0.4261, 0.9634], ["O", 0.8719, 0.5947, 0.5523], ["Si", 0.5851, 0.4709, 0.424], ["O", 0.8751, 0.0549, 0.8347], ["O", 0.457, 0.7043, 0.6289], ["Si", 0.296, 0.0663, 0.1238], ["Si", 0.4026, 0.3984, 0.278], ["O", 0.0735, 0.3193, 0.3256], ["Si", 0.3799, 0.916, 0.9523], ["Si", 0.1937, 0.339, 0.3749], ["Si", 0.3381, 0.2354, 0.7069], ["O", 0.6611, 0.8878, 0.7754], ["O", 0.211, 0.9642, 0.1399], ["O", 0.0779, 0.5887, 0.4623], ["Si", 0.6168, 0.63, 0.9972], ["O", 0.0128, 0.1085, 0.6743], ["O", 0.2021, 0.5527, 0.8117], ["O", 0.2143, 0.75, 0.2159], ["O", 0.2016, 0.0098, 0.6787], ["Ti", 0.7459, 0.8431, 0.6698], ["O", 0.575, 0.4313, 0.551], ["Si", 0.406, 0.5716, 0.1261], ["O", 0.498, 0.6253, 0.0496], ["O", 0.7364, 0.7779, 0.4051], ["O", 0.3808, 0.0239, 0.03], ["O", 0.7996, 0.0932, 0.2168], ["Si", 0.3663, 0.173, 0.3423], ["Si", 0.4617, 0.0744, 0.5641], ["Si", 0.0776, 0.5297, 0.7729], ["Si", 0.8382, 0.0648, 0.3405], ["O", 0.832, 0.7641, 0.2205], ["Ti", 0.2161, 0.226, 0.9356], ["O", 0.5976, 0.3797, 0.7562], ["O", 0.5905, 0.1057, 0.5788], ["O", 0.9291, 0.393, 0.0293], ["O", 0.307, 0.9284, 0.8436], ["Si", 0.8784, 0.1325, 0.1169], ["O", 0.2858, 0.8065, 0.6558], ["Si", 0.9784, 0.6641, 0.503], ["Si", 0.329, 0.7396, 0.2926], ["Ti", 0.2405, 0.6418, 0.9374], ["O", 0.8323, 0.722, 0.7238], ["O", 0.0109, 0.6443, 0.8078], ["O", 0.8129, 0.2098, 0.0318], ["O", 0.402, 0.1266, 0.6695], ["O", 0.6342, 0.5306, 0.9133], ["Si", 0.2741, 0.8486, 0.1484], ["Si", 0.8982, 0.0515, 0.7048], ["O", 0.8731, 0.9371, 0.3478], ["Ti", 0.9885, 0.7892, 0.7387], ["O", 0.2619, 0.5805, 0.5917], ["O", 0.7393, 0.3881, 0.1261], ["O", 0.3785, 0.8514, 0.2347], ["O", 0.6379, 0.7357, 0.9225], ["O", 0.6878, 0.7018, 0.5963], ["O", 0.9772, 0.2034, 0.1697], ["Ti", 0.8661, 0.9524, 0.9416], ["O", 0.072, 0.4992, 0.6467], ["O", 0.8651, 0.34, 0.2956], ["O", 0.2707, 0.4096, 0.2929], ["Si", 0.6286, 0.8641, 0.9033], ["Si", 0.8072, 0.3418, 0.0203], ["O", 0.6281, 0.5948, 0.424], ["O", 0.4366, 0.447, 0.1601], ["Si", 0.7085, 0.0612, 0.5476], ["O", 0.932, 0.8232, 0.9015], ["O", 0.2401, 0.1721, 0.071], ["O", 0.7525, 0.5208, 0.7282], ["O", 0.1843, 0.4041, 0.4885], ["O", 0.464, 0.4622, 0.3754], ["Si", 0.9657, 0.2547, 0.2922], ["Si", 0.7713, 0.422, 0.2525], ["O", 0.7225, 0.9273, 0.9718], ["Ti", 0.4026, 0.8051, 0.5365], ["Si", 0.2351, 0.8956, 0.7369], ["Si", 0.7873, 0.6203, 0.6506], ["Si", 0.6862, 0.4501, 0.8237], ["O", 0.8023, 0.1045, 0.6317], ["O", 0.3476, 0.0896, 0.2423], ["O", 0.1345, 0.7452, 0.9825], ["O", 0.7606, 0.3697, 0.8991], ["Si", 0.8135, 0.6477, 0.1601], ["O", 0.2095, 0.2215, 0.6678], ["O", 0.8915, 0.9159, 0.6842], ["Si", 0.5059, 0.4175, 0.6657], ["O", 0.5326, 0.7891, 0.4552], ["O", 0.407, 0.3311, 0.6482], ["O", 0.6969, 0.6357, 0.1013], ["O", 0.2511, 0.2207, 0.3889], ["O", 0.1364, 0.3412, 0.9772], ["Si", 0.1387, 0.1194, 0.7163], ["O", 0.3296, 0.2504, 0.8397], ["O", 0.3929, 0.6345, 0.2425], ["O", 0.4354, 0.9471, 0.5667], ["O", 0.1356, 0.1357, 0.8493], ["Ti", 0.3511, 0.6348, 0.7041], ["O", 0.4368, 0.2717, 0.2891], ["O", 0.2972, 0.5709, 0.0523], ["Ti", 0.0054, 0.6855, 0.9651], ["O", 0.4274, 0.1213, 0.4453], ["O", 0.1142, 0.8497, 0.7748], ["O", 0.9379, 0.149, 0.3696], ["O", 0.7079, 0.9286, 0.5591], ["O", 0.9226, 0.0235, 0.0567], ["O", 0.506, 0.9013, 0.9209], ["O", 0.0776, 0.549, 0.9917]]}, "structure_after_r2scan": {"lattice_angstrom": [[12.221, -0.194, 0.158], [-0.194, 12.52, -0.039], [0.158, -0.039, 12.027]], "sites_fractional": [["O", 0.0258, 0.7408, 0.6015], ["O", 0.3247, 0.8256, 0.0325], ["O", 0.8253, 0.5384, 0.2488], ["O", 0.6728, 0.4086, 0.348], ["O", 0.4389, 0.5221, 0.7221], ["Si", 0.8533, 0.8053, 0.3385], ["Si", 0.1551, 0.5256, 0.5381], ["O", 0.8909, 0.6342, 0.0534], ["O", 0.3153, 0.7517, 0.4284], ["O", 0.0093, 0.4347, 0.8297], ["O", 0.9516, 0.7491, 0.4008], ["O", 0.7376, 0.0737, 0.4159], ["Si", 0.6398, 0.7147, 0.4644], ["O", 0.338, 0.6904, 0.8529], ["Si", 0.0377, 0.4277, 0.9612], ["O", 0.8732, 0.5998, 0.5456], ["Si", 0.5857, 0.4732, 0.4262], ["O", 0.8761, 0.0467, 0.8291], ["O", 0.4547, 0.7097, 0.6374], ["Si", 0.2917, 0.0685, 0.1243], ["Si", 0.4056, 0.4003, 0.2768], ["O", 0.0763, 0.3102, 0.3261], ["Si", 0.3816, 0.919, 0.9544], ["Si", 0.1946, 0.3381, 0.3756], ["Si", 0.3395, 0.2328, 0.7058], ["O", 0.6684, 0.882, 0.7841], ["O", 0.2103, 0.9644, 0.1493], ["O", 0.0816, 0.5941, 0.4525], ["Si", 0.6173, 0.6339, 0.0074], ["O", 0.0177, 0.0979, 0.664], ["O", 0.1992, 0.5546, 0.8057], ["O", 0.2118, 0.7542, 0.2231], ["O", 0.2073, 0.0092, 0.6804], ["Ti", 0.7457, 0.8377, 0.6698], ["O", 0.5761, 0.4406, 0.5568], ["Si", 0.4025, 0.576, 0.1301], ["O", 0.4931, 0.6345, 0.0507], ["O", 0.7422, 0.7762, 0.4055], ["O", 0.3786, 0.0284, 0.0288], ["O", 0.7993, 0.0896, 0.2071], ["Si", 0.3689, 0.1799, 0.3427], ["Si", 0.4638, 0.0755, 0.5605], ["Si", 0.0739, 0.5336, 0.7687], ["Si", 0.8385, 0.057, 0.3299], ["O", 0.8406, 0.7523, 0.2167], ["Ti", 0.2073, 0.2249, 0.9356], ["O", 0.5902, 0.3886, 0.7651], ["O", 0.5941, 0.1005, 0.5775], ["O", 0.9282, 0.3935, 0.03], ["O", 0.3138, 0.9277, 0.8422], ["Si", 0.8789, 0.1367, 0.1071], ["O", 0.2828, 0.8087, 0.6559], ["Si", 0.9836, 0.668, 0.4969], ["Si", 0.3264, 0.743, 0.2969], ["Ti", 0.2329, 0.6357, 0.9429], ["O", 0.8325, 0.7209, 0.7226], ["O", 0.0091, 0.6455, 0.8059], ["O", 0.8132, 0.2111, 0.0229], ["O", 0.4058, 0.1287, 0.6688], ["O", 0.6371, 0.541, 0.9168], ["Si", 0.2733, 0.853, 0.1557], ["Si", 0.9008, 0.0423, 0.6969], ["O", 0.8762, 0.9335, 0.3326], ["Ti", 0.9887, 0.7893, 0.737], ["O", 0.2619, 0.5844, 0.5856], ["O", 0.7394, 0.379, 0.1325], ["O", 0.3788, 0.8539, 0.2397], ["O", 0.6481, 0.7433, 0.9436], ["O", 0.6868, 0.6963, 0.5967], ["O", 0.9746, 0.2105, 0.1625], ["Ti", 0.8704, 0.9508, 0.9416], ["O", 0.0652, 0.5081, 0.6397], ["O", 0.8669, 0.337, 0.3022], ["O", 0.273, 0.4062, 0.2889], ["Si", 0.6332, 0.8663, 0.9159], ["Si", 0.8059, 0.341, 0.0201], ["O", 0.6291, 0.5956, 0.4171], ["O", 0.4416, 0.4569, 0.1607], ["Si", 0.7087, 0.0507, 0.5444], ["O", 0.9304, 0.8199, 0.9045], ["O", 0.231, 0.1673, 0.0707], ["O", 0.7536, 0.5218, 0.7271], ["O", 0.1797, 0.4097, 0.4859], ["O", 0.4641, 0.4609, 0.3793], ["Si", 0.9646, 0.2524, 0.2909], ["Si", 0.775, 0.4158, 0.2583], ["O", 0.726, 0.9353, 0.9813], ["Ti", 0.4036, 0.8071, 0.5401], ["Si", 0.2358, 0.8971, 0.7385], ["Si", 0.7875, 0.6204, 0.6478], ["Si", 0.6845, 0.4563, 0.8285], ["O", 0.8069, 0.0938, 0.6241], ["O", 0.3447, 0.0975, 0.2422], ["O", 0.1319, 0.7413, 0.9864], ["O", 0.7555, 0.3767, 0.9027], ["Si", 0.8118, 0.6362, 0.1622], ["O", 0.2128, 0.2157, 0.663], ["O", 0.8934, 0.9093, 0.6767], ["Si", 0.5025, 0.4221, 0.6716], ["O", 0.5353, 0.7838, 0.4569], ["O", 0.4081, 0.3312, 0.6498], ["O", 0.6885, 0.6253, 0.1179], ["O", 0.2565, 0.2276, 0.3966], ["O", 0.1343, 0.344, 0.9725], ["Si", 0.1403, 0.1142, 0.7127], ["O", 0.3257, 0.2466, 0.8412], ["O", 0.3866, 0.6381, 0.2483], ["O", 0.4342, 0.9504, 0.559], ["O", 0.1282, 0.1342, 0.8476], ["Ti", 0.3467, 0.6328, 0.7063], ["O", 0.4399, 0.277, 0.2837], ["O", 0.2927, 0.57, 0.0588], ["Ti", 0.0004, 0.6858, 0.9634], ["O", 0.4324, 0.1279, 0.4429], ["O", 0.1122, 0.8543, 0.7796], ["O", 0.9356, 0.1438, 0.3625], ["O", 0.7039, 0.9216, 0.5618], ["O", 0.9315, 0.033, 0.0471], ["O", 0.5097, 0.9009, 0.9303], ["O", 0.0777, 0.5501, 0.9893]]}, "run_times": ["r²SCAN and HSE06 on the channel's crystal in our DFT code (8 atoms): 44 s on 16 vCPUs (Intel Xeon).", "melt, quench and vibrations of the glass with PET-MAD, 6 runs (120 atoms): 1,881 to 2,859 s each on 4 vCPUs (AMD EPYC).", "r²SCAN relaxation of the glass in our DFT code, 6 runs (120 atoms): 203 to 392 s each on 16 vCPUs (AMD EPYC).", "levels of the glass in our DFT code, once with HSE06 and twice with dielectric-dependent PBE0, 6 runs (120 atoms): 291 to 526 s each on 16 vCPUs (AMD EPYC, Intel Xeon).", "melt and quench of the insulator on the channel with PET-MAD, 10 runs (239 atoms): 652 to 1,787 s each on 16 vCPUs (AMD EPYC, Intel Xeon).", "r²SCAN relaxation of the stack in our DFT code, 10 runs (239 atoms): 245 to 941 s each on 16 vCPUs (AMD EPYC, Intel Xeon)."]}